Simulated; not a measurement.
{"formula": "CrRh", "space_group": "Cmmm", "property": "magnetocrystalline anisotropy and orbital moments", "method": {"name": "r²SCAN with spin–orbit coupling, in the projected form, by second variation, summed by tetrahedra", "program": "dft", "known_error": "On 20 ferromagnetic metals in our tests, given their measured structures and orders, it had the measured easy direction for 16 and the anisotropy constant within a factor of two for 10, but another order can reverse its sign. r²SCAN has no unique form for spins that can tilt. On 60 random magnets with small cells, in the DFT code but with smearing, older PAW data and coarser k-meshes, the spin–orbit part in its multicollinear form, which we trust less, differed from the projected form's by a median of 21%, and had the other sign for 6. In the projected form, second variation came within 10% of self-consistent runs for 56 of the 58 of those that had both."}, "notes": ["These values belong to the calculated collinear order, which may well not be the real one, and another order would have others.", "The anisotropy is for 0 K, and includes the dipolar energy. We haven't tested the orbital moments against measurements.", "The remaining notes are on the crystal's structure and ground state.", "r²SCAN can give a metal moments that are too large, or that the real one lacks, and can choose the wrong order.", "r²SCAN's large moments on Cr made several metals' volumes over 5% too large in our tests."], "caution": "Some of these results are doubtful; see the notes after them.", "structure": {"cell": {"a": 5.892, "b": 6.646, "c": 2.758}, "sites": [["Cr", "4g", 0.2082, 0, 0], ["Rh", "4j", 0, 0.289, 0.5]], "relaxed_in": "r²SCAN", "starting_structure": "a calculated one from the Alexandria database"}, "values": {"anisotropy_constant_MJ_per_m3": 0.27, "anisotropy_energy_meV_per_magnetic_atom": 0.046, "easy_axis": "b", "hard_axis": "c", "direction_is_clear_of_the_k_point_error": true, "orbital_moments_μB": {"spins along b": {"Cr": 0.002}, "spins along a": {"Cr": 0.001}}}, "ground_state": {"method": "r²SCAN", "program": "dft", "energy_above_hull_meV_per_atom": null, "magnetic_order": "antiferromagnetic"}, "notes_on_the_results": {"notes": ["In the calculated order, spins are opposed in all of the Cr–Cr pairs at 2.45 Å and in all at 2.76 Å. The real crystal's pattern can be another.", "Spin–orbit coupling is added to the collinear state by second variation. In r²SCAN the spin moments within atomic spheres are Cr ±2.65 μB.", "The easiest direction is b. Spins along a cost 0.046 meV per magnetic atom more, and along c, the hardest, 0.186. The barrier between the first two is K = 0.273 MJ/m³, to within about 0.023 from the k-points and how they are summed.", "In meV per magnetic atom, the energy along a less that along b is made of −0.005 from spin–orbit coupling in second variation with smearing, −0.006 from removing the smearing and +0.057 from the dipolar fields between the atoms (without a sample's shape). Half the change in each element's spin–orbit energy is Cr +0.071, Rh −0.080. That splits what two elements cause together equally between them, and would add up to the first part if second order were exact. The shares leave out what removing the smearing adds, so they are at best a rough guide to which element causes the anisotropy.", "Orbital moments are means over a site's atoms, projected on orthogonalised (Löwdin) atomic orbitals, in second variation, and positive where parallel to the atom's spin.", "The elements' parts nearly cancel, so second variation may be far off a self-consistent result.", "The dipolar part is summed over the spin density of the run without spin–orbit coupling. It leaves out each atom's field on itself, taking an atom to be all the points that lie nearest to it. With touching spheres as the atoms, it would be +0.060 meV per magnetic atom, in place of +0.057.", "In its projected form, r²SCAN sees the spin density only along the direction that is being tested, so a tilt of the spins away from that direction has no exchange field.", "The finest k-mesh has 9,261 points. The directions' energies are summed on it by tetrahedra, which have no smearing but converge more slowly with the k-mesh. The density, the spin and orbital moments and the elements' shares have a Gaussian smearing of 0.1 eV. The PAW data and the cutoff, of 528 eV, are the defaults of the DFT code."]}, "run_times": {"this_property": ["r²SCAN single point (8 atoms, 7×7×7 k-mesh, spin-polarised): 16 s on 4 vCPUs (Intel Xeon).", "NumPy and SciPy, dipolar sum over the spin density: 3 s on 4 vCPUs (Intel Xeon).", "r²SCAN single point with force-theorem magnetic anisotropy, continued from the converged state, 2 runs (8 atoms, 7×7×7 k-mesh, spin-polarised): 3.1 min (14×14×14 k-mesh for the non-self-consistent bands) and 6.5 min (21×21×21 k-mesh for the non-self-consistent bands) on 4 vCPUs (Intel Xeon).", "Together these used 40 vCPU-minutes."]}}